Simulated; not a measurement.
{"formula": "Cs2KAl3F12", "space_group": "R-3m", "property": "phonon spectrum", "method": {"name": "harmonic phonons by finite displacements in r²SCAN", "program": "Our DFT code for the forces and phonopy 4.13 for the interpolation, with our own scripts for the force constants and sums", "known_error": "In our tests of r²SCAN, 11 of 136 crystals with a measured structure had an imaginary mode, and in 7 crystals whose lowest mode was at 20i to 73i cm⁻¹, VASP's lay within 9 cm⁻¹ of it."}, "notes": ["The force constants are from frozen waves at 4 distinct wavevectors, on a superlattice that is at least 14 Å across.", "The LO–TO splitting is from Born charges and ε∞ found by perturbation theory in our DFT code with r²SCAN.", "The optical frequencies at Γ are without the shift of the longitudinal modes.", "The zone's boundary is listed only where a wave doubles the cell.", "The dispersion's lines are in the reciprocal axes of the conventional cell, and run from Γ up to the wave that doubles the primitive cell. A point with * is interpolated, which is least sure for the lowest branches, and can make a real mode imaginary. At ζ = 0 the longitudinal modes have their shift for that direction.", "A negative frequency is an imaginary one.", "Wavevectors q are in the reciprocal axes of the conventional cell.", "The remaining notes are on the crystal's structure and ground state.", "The gap of a halide in r²SCAN is typically 25 to 35% too narrow, by our tests."], "caution": "Some of these results are doubtful; see the notes after them.", "structure": {"cell": {"a": 7.07, "c": 18.76}, "sites": [["Cs", "6c", 0, 0, 0.3829], ["K", "3a", 0, 0, 0], ["Al", "9d", 0.5, 0, 0.5], ["F", "18h", 0.1244, 0.8756, 0.1597], ["F", "18h", 0.1541, 0.8459, 0.7402]], "relaxed_in": "r²SCAN", "starting_structure": "a calculated one from the Materials Cloud three-dimensional crystals database, as copied in the data set Massive Atomic Diversity"}, "values": {"has_imaginary_modes": true, "most_imaginary_frequency_cm-1": -27, "most_imaginary_at": "q = (0, 0, 3/2)", "highest_frequency_cm-1": 788, "optical_frequencies_at_gamma_cm-1": [36, 36, 55, 55, 69, 69, 73, 81, 117, 129, 129, 131, 136, 190, 190, 204, 217, 217, 220, 220, 233, 233, 243, 244, 244, 311, 322, 322, 332, 336, 336, 351, 351, 360, 370, 410, 430, 440, 440, 529, 539, 539, 555, 568, 568, 585, 613, 613, 693, 693, 700], "highest_longitudinal_frequency_at_gamma_cm-1": 788, "frequencies_at_zone_boundary_cm-1": {"q = (0, 0, 3/2)": [-27, -27, 49, 49, 54, 60, 60, 63, 63, 64, 96, 99, 113, 146, 146, 184, 189, 189, 201, 201, 207, 217, 217, 235, 235, 238, 253, 253, 311, 321, 321, 334, 334, 335, 351, 351, 356, 372, 414, 430, 444, 444, 538, 539, 539, 557, 568, 568, 585, 613, 613, 688, 688, 780], "q = (0, 1/2, 1)": [-8, 41, 49, 50, 51, 59, 67, 68, 76, 92, 99, 115, 118, 131, 153, 162, 169, 172, 194, 200, 209, 226, 234, 238, 243, 247, 252, 259, 316, 318, 326, 332, 334, 352, 355, 392, 397, 410, 415, 438, 453, 457, 479, 479, 498, 515, 565, 569, 620, 640, 661, 688, 705, 723], "q = (1/2, 0, 1/2)": [30, 41, 43, 43, 61, 63, 64, 71, 75, 95, 112, 115, 118, 129, 139, 150, 160, 184, 194, 210, 212, 231, 232, 232, 235, 253, 254, 254, 317, 318, 325, 329, 334, 354, 359, 385, 397, 410, 420, 436, 452, 456, 486, 490, 497, 515, 565, 569, 623, 640, 665, 693, 700, 711]}, "dispersion_cm-1": {"(ζ, 0, 0)": {"ζ = 0": [0, 0, 0, 36, 36, 55, 69, 69, 73, 74, 81, 117, 129, 131, 131, 136, 190, 190, 204, 217, 217, 220, 221, 233, 237, 243, 244, 244, 311, 322, 332, 335, 336, 351, 351, 360, 370, 389, 410, 430, 440, 440, 529, 539, 555, 563, 568, 585, 613, 613, 634, 693, 694, 700], "ζ = 3/4*": [23, 30, 46, 47, 50, 64, 66, 68, 78, 80, 97, 111, 114, 128, 150, 155, 168, 191, 195, 204, 217, 220, 231, 233, 238, 245, 248, 255, 319, 323, 330, 331, 347, 348, 355, 359, 370, 376, 409, 440, 448, 448, 496, 515, 523, 551, 560, 573, 602, 629, 642, 691, 691, 752], "ζ = 1*": [-25, -25, 50, 50, 55, 55, 60, 64, 65, 65, 73, 114, 120, 141, 141, 178, 189, 189, 206, 206, 207, 217, 217, 235, 235, 241, 251, 251, 311, 321, 321, 334, 335, 335, 351, 351, 357, 371, 414, 430, 443, 443, 536, 539, 539, 557, 568, 568, 585, 613, 613, 689, 689, 782], "ζ = 3/2": [-8, 41, 49, 50, 51, 59, 67, 68, 76, 92, 99, 115, 118, 131, 153, 162, 169, 172, 194, 200, 209, 226, 234, 238, 243, 247, 252, 259, 316, 318, 326, 332, 334, 352, 355, 392, 397, 410, 415, 438, 453, 457, 479, 479, 498, 515, 565, 569, 620, 640, 661, 688, 705, 723]}, "(ζ, ζ, 0)": {"ζ = 0": [0, 0, 0, 36, 36, 55, 69, 69, 73, 74, 81, 117, 129, 131, 131, 136, 190, 190, 204, 217, 217, 220, 221, 233, 237, 243, 244, 244, 311, 322, 332, 335, 336, 351, 351, 360, 370, 389, 410, 430, 440, 440, 529, 539, 555, 563, 568, 585, 613, 613, 634, 693, 694, 700], "ζ = 1/8*": [-13, 31, 42, 47, 48, 57, 67, 72, 73, 87, 95, 110, 125, 126, 129, 151, 167, 193, 198, 208, 215, 228, 228, 229, 238, 247, 248, 251, 325, 325, 328, 332, 336, 351, 353, 357, 376, 400, 406, 440, 441, 446, 513, 516, 540, 557, 558, 570, 618, 633, 650, 693, 697, 699], "ζ = 1/3*": [16, 42, 47, 49, 50, 63, 70, 80, 87, 99, 102, 105, 120, 123, 147, 147, 174, 180, 198, 203, 213, 216, 240, 242, 244, 246, 249, 257, 311, 327, 330, 337, 338, 343, 369, 391, 392, 401, 405, 449, 450, 451, 486, 493, 526, 528, 528, 534, 643, 646, 662, 690, 702, 714], "ζ = 1/2": [-8, 41, 49, 50, 51, 59, 67, 68, 76, 92, 99, 115, 118, 131, 153, 162, 169, 172, 194, 200, 209, 226, 234, 238, 243, 247, 252, 259, 316, 318, 326, 332, 334, 352, 355, 392, 397, 410, 415, 438, 453, 457, 479, 479, 498, 515, 565, 569, 620, 640, 661, 688, 705, 723]}, "(0, 0, ζ)": {"ζ = 0": [0, 0, 0, 36, 36, 55, 55, 69, 69, 73, 88, 117, 129, 129, 136, 162, 190, 190, 204, 217, 217, 220, 220, 233, 233, 244, 244, 246, 311, 322, 322, 332, 336, 336, 351, 351, 360, 370, 415, 430, 440, 440, 529, 539, 539, 556, 568, 568, 585, 613, 613, 693, 693, 788], "ζ = 3/4*": [-22, -22, 48, 48, 51, 54, 54, 66, 66, 66, 75, 115, 127, 137, 137, 172, 189, 189, 206, 210, 210, 217, 217, 234, 234, 243, 249, 249, 311, 321, 321, 333, 335, 335, 351, 351, 359, 370, 415, 430, 442, 442, 533, 539, 539, 557, 568, 568, 585, 613, 613, 691, 691, 784], "ζ = 3/2": [-27, -27, 49, 49, 54, 60, 60, 63, 63, 64, 96, 99, 113, 146, 146, 184, 189, 189, 201, 201, 207, 217, 217, 235, 235, 238, 253, 253, 311, 321, 321, 334, 334, 335, 351, 351, 356, 372, 414, 430, 444, 444, 538, 539, 539, 557, 568, 568, 585, 613, 613, 688, 688, 780]}}, "density_of_states": {"bin_width_cm-1": 40, "percent_of_modes": [3, 13, 7, 6, 5, 10, 7, 2, 11, 5, 4, 5, 4, 5, 2, 3, 2, 4, 1, 0], "percent_imaginary": 0.5}, "mean_frequency_cm-1": null, "zero_point_energy_meV_per_atom": null, "vibrational_entropy_J_per_K_mol_atoms": null, "isochoric_heat_capacity_J_per_K_mol_atoms": null}, "ground_state": {"method": "r²SCAN", "program": "our DFT code", "energy_above_hull_meV_per_atom": 0, "magnetic_order": "none"}, "notes_on_the_results": {"notes": ["There are imaginary modes at 2 of the 4 wavevectors that were calculated. The lowest calculated mode is 27i cm⁻¹ at q = (0, 0, 3/2). It has 51% of its kinetic energy on F and 44% on Cs, and moves the atoms mostly perpendicular to c. F moves furthest. So the crystal would distort at 0 K, unless zero-point motion prevents it. Heat can make such a structure stable, which harmonic phonons can't show.", "The sums over the modes don't count as values, since they need every mode to be real. With every imaginary mode, which is 0.5% of all, taken as a real one of the same size, the sums over the zone give a mean frequency of 304 cm⁻¹, a zero-point energy of 56.5 meV per atom, and at 298 K an entropy of 25.7 and a heat capacity of 20.2 J/(K·mol of atoms). The lowest gap in the spectrum runs from 259 to 311 cm⁻¹."]}, "run_times": {"this_property": ["Our DFT code, r²SCAN single point (18 atoms, 4×4×4 k-mesh): 11 s on 4 vCPUs (AMD EPYC).", "Our DFT code, r²SCAN single point, 56 runs: from 7 s (18 atoms, 4×4×4 k-mesh) to 23 s (36 atoms, 32 k-points) on 16 vCPUs (AMD EPYC), summing to 13 min.", "Our DFT code, r²SCAN DFPT permittivity and Born charges with their ground state (18 atoms, 50 k-points, further k-points of its own for the field's response): 13 s on 16 vCPUs (AMD EPYC).", "phonopy, phonon spectrum and thermal properties from given force constants (18 atoms): 14 s on 4 vCPUs (Intel Xeon).", "phonopy, phonon density of states from given force constants (18 atoms): 5 s on 4 vCPUs (Intel Xeon).", "phonopy, phonon dispersion from given force constants (18 atoms): 3 s on 4 vCPUs (Intel Xeon).", "Together these used 3.6 vCPU-hours."]}}